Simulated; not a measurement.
{"formula": "Ba2MgGa2As4", "space_group": "C2/m", "property": "lattice thermal conductivity", "of": {"temperature_K": 600}, "method": {"name": "the phonons' Boltzmann equation with three-phonon, four-phonon and isotope scattering, and wave-like tunnelling between branches, on forces from r²SCAN+rVV10", "program": "The DFT code, phono3py 4.13 and FourPhonon 1.3, with our own scripts for the force constants", "known_error": "In our tests near 300 K, some in PBEsol, crystals that were too anharmonic for this method or had imaginary modes came out at 0.3 to 4 times the measured value."}, "notes": ["The crystal is taken as perfectly ordered, and any mixing of its elements on one kind of site, as in a solid solution, would usually lower the conductivity, and greatly if their masses differ widely.", "An element's sites are numbered in the order in which the structure lists them.", "Wavevectors q are in the reciprocal axes of the conventional cell."], "caution": "Some of these results are doubtful; see the notes after them.", "structure": {"cell": {"a": 15.852, "b": 4.05, "c": 7.523, "beta": 108.85}, "sites": [["Ba", "4i", 0.1227, 0, 0.5479], ["Mg", "2a", 0, 0, 0], ["Ga", "4i", 0.334, 0, 0.0171], ["As", "4i", 0.2132, 0, 0.1899], ["As", "4i", 0.4831, 0, 0.2358]], "relaxed_in": "r²SCAN+rVV10", "starting_structure": "a calculated one from the Alexandria database"}, "values": {"conductivity_W_per_m_K": null}, "ground_state": {"method": "r²SCAN+rVV10", "program": "dft", "energy_above_hull_meV_per_atom": 64, "magnetic_order": "none"}, "notes_on_the_results": {"notes": ["The conductivity isn't settled, since at 600 K the calculated widths of its phonons are on average 14.0% of their frequencies, and we trust this perturbation theory only up to 8%. Without four-phonon scattering, whose calculated rates are unsure once they are so high, the mean width would be 5.3%. The fitted force constants give no imaginary phonon.", "The solution itself came to 0.66 W/(m K), as a mean over directions. That and the figures below may be far off, and count as no values. In our tests, crystals that were too anharmonic mostly came out at 0.4 to 0.9 times their measured conductivities, but CuI at 4 times. The force constants were fitted to the forces in 158 randomly displaced supercells, without the long-range forces of Born charges, for which the crystal's gap in r²SCAN+rVV10 is too narrow.", "By direction, the solution came to 0.51 W/(m K) along a, 0.90 along b and 0.55 along c, and its principal values are 0.50, 0.59 and 0.90. The lowest lies 25° from a.", "The heat capacity is 1.61 MJ/(m³ K). In displacements as large as classical thermal motion's, the cubic forces are 30% of the harmonic ones. The strongest bonds set that figure, which says little of a loosely held atom. Over all the modes, most of which carry little heat, the phonons' widths are on average 14.0% of their frequencies, and would be 5.3% without four-phonon scattering. Four-phonon collisions make 31% of the scattering of those that carry the heat.", "Half of the heat is carried by phonons below 34 cm⁻¹, and nine tenths below 116, in a spectrum that reaches 287. Half is carried by free paths of over 8.6 nm, in modes that hold 0.59% of the heat capacity. Half is carried by phonons that are faster than 2.1 km/s, and half by those that live longer than 3.7 ps. These medians follow whichever modes still carry the heat, so more scattering can raise them.", "By frequency, in steps of 20 cm⁻¹ from zero, the shares of the heat are 19, 37, 13, 9, 7, 7, 3 and 1%, with 5% above 160. By branch, counted from the lowest at each wavevector, the first 6 carry 17, 27, 24, 2, 4 and 2%, and the other 21 together 24%.", "These are the 8 modes with the largest shares of the heat on this mesh of 1,350 wavevectors, each with its number of equivalent wavevectors, its frequency, speed and lifetime, and their joint share: branch 3 at q = (0, 1/15, 0), ×2, 25 cm⁻¹, 4.5 km/s, 19 ps, 4.7%; branch 3 at q = (0, 0, 1/9), ×2, 22 cm⁻¹, 4.2 km/s, 22 ps, 4.0%; branch 2 at q = (0, 1/15, 1/9), ×4, 19 cm⁻¹, 2.4 km/s, 27 ps, 3.0%; branch 3 at q = (1/5, 0, −1/9), ×2, 22 cm⁻¹, 3.8 km/s, 11 ps, 1.7%; branch 3 at q = (1/5, 1/15, −1/9), ×4, 30 cm⁻¹, 3.8 km/s, 6.2 ps, 1.6%; branch 3 at q = (0, 1/15, 1/9), ×4, 31 cm⁻¹, 4.0 km/s, 5.2 ps, 1.6%; branch 2 at q = (1/5, 1/15, −1/9), ×4, 19 cm⁻¹, 2.5 km/s, 14 ps, 1.5%; branch 2 at q = (1/5, 0, 0), ×2, 11 cm⁻¹, 2.4 km/s, 31 ps, 1.5%. The modes nearest Γ also stand for the longer waves that the mesh misses, so their shares, and those of the lowest frequencies, depend on the mesh. The four-phonon rates are sampled at random, so the lifetime and share of a mode that is scattered mostly that way can be far off.", "It would be 53% higher without four-phonon scattering, the same with one isotope of each element, and the same by relaxation times, which treat every collision as resisting the flow. Tunnelling between modes gives 30% of it, or 0.20 W/(m K), which is left out of the shares of the heat above. Our own correction for the longest sound waves, which phono3py's mesh samples poorly, gives 9% of the conductivity. In grains of 100 nm, whose walls scatter every phonon, it is 0.59 W/(m K), or 89% as much. That includes 0.20 W/(m K) of tunnelling, which was calculated again with the walls' scattering added to the modes' widths. Of the heat in those grains, tunnelling aside, half is carried below 41 cm⁻¹ and nine tenths below 121, and the lowest three branches carry 63%. With tunnelling, the conductivity within such a grain is 0.47 W/(m K) along a, 0.81 along b and 0.46 along c. Tunnelling isn't calculated again for the mean values without four-phonon scattering and with one isotope of each element, but is held at 0.20 W/(m K).", "By the fitted force constants, the lowest optical mode at Γ is 52 cm⁻¹, moving the atoms mostly along b, with 93% of its kinetic energy on Ba; and the lowest mode of the waves that double the cell, at q = (1, 0, 1/2), is 34 cm⁻¹, moving the atoms mostly along b, with 46% of its kinetic energy on Ba, 35% on As (21% on As1 and 14% on As2) and 18% on Ga. Under 40 cm⁻¹ the fit can be off by tens of cm⁻¹, and can hide a weak instability. A mode can be low because its atoms are heavy, so these shares needn't show which atom is held most loosely.", "At 600 K its phonons are strongly damped. Heat then also shifts their frequencies, which is left out, and can change the value by a third or more.", "A separate calculation of its harmonic spectrum, by frozen waves, found no imaginary mode at its own wavevectors.", "The remaining notes are on the crystal's structure and ground state.", "In r²SCAN+rVV10, a gap as narrow as this crystal's is often half the real one, or less."]}, "run_times": {"this_property": ["Drawing of randomly displaced supercells: 1 s on 4 vCPUs (AMD EPYC).", "r²SCAN+rVV10 single point, 162 runs: from 9 s (27 atoms, 3×3×3 k-mesh) to 64 s (45 atoms, 48 k-points) on 16 vCPUs, summing to 52 min.", "phono3py and FourPhonon, phonon Boltzmann transport with three-phonon scattering and randomly sampled four-phonon processes, after a fit of force constants to given forces (9 atoms, 1,350 three-phonon q-points): 7.0 min on 16 vCPUs (AMD EPYC).", "Together these used 16 vCPU-hours."]}}